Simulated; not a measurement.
{"formula": "Sc6MnP2", "space_group": "P-62m", "property": "magnetic ordering temperature, exchange couplings and magnons", "method": {"name": "r²SCAN linear response, with a classical Monte Carlo", "program": "The DFT code and UppASD 6.0.2"}, "notes": ["The spins are turned slightly, with all the electrons free to relax, and the energy is mapped on E = −Σ J e·e over pairs of unit vectors, so a positive J favours parallel spins.", "The Curie–Weiss temperature is much rougher than an ordering temperature, and can have the wrong sign where couplings compete.", "A coupling's neighbours are the number of such pairs that an atom of its first site has, on average.", "An element's sites are numbered as they come in the structure.", "The remaining notes are on the crystal's structure and ground state.", "r²SCAN can give a metal moments that are too large, or that the real one lacks, and can choose the wrong order."], "values": {"curie_temperature_K": 632, "mean_field_temperature_K": 806, "curie_weiss_temperature_K": 806, "model_keeps_the_order": true, "magnon_bandwidth_meV": 216, "spin_wave_stiffness_meV_Å2": 1920, "exchange_stiffness_pJ_per_m": 6.6, "mean_spins_by_hirshfeld_partitioning_μB": {"Mn": 2.99}, "chief_couplings": [{"pair": "Mn–Mn", "distance_Å": 3.98, "neighbours": 2, "J_meV": 38.5}, {"pair": "Mn–Mn", "distance_Å": 7.15, "neighbours": 6, "J_meV": 17.0}, {"pair": "Mn–Mn", "distance_Å": 8.18, "neighbours": 12, "J_meV": 2.2}]}, "structure": {"cell": {"a": 7.148, "c": 3.98}, "sites": [["Sc", "3f", 0.4143, 0, 0], ["Sc", "3g", 0.7494, 0, 0.5], ["Mn", "1a", 0, 0, 0], ["P", "2d", "1/3", "2/3", 0.5]], "relaxed_in": "r²SCAN", "starting_structure": "a calculated one from the Open Quantum Materials Database"}, "ground_state": {"method": "r²SCAN", "program": "dft", "energy_above_hull_meV_per_atom": 22, "magnetic_order": "ferrimagnetic"}, "notes_on_the_results": {"notes": ["In this calculation it is a metal. The moments on Sc1 (0.71 μB), Sc2 (0.70 μB) and P (0.14 μB) count as induced, and not as spins. Induced moments are by Hirshfeld's partitioning. The spins of Mn are given the atoms' own moments, by Hirshfeld's partitioning, since the DFT code's figure for the moment that turns with each is much smaller, or of the other sign. The magnons depend on that choice, and are rough.", "All of one atom's couplings add up to: Mn +208 meV. The model fades them out between 12 and 24 Å, and each sum is of the faded ones, though the chief couplings are given whole.", "In the model this order is stable against every small turn, so no spiral, canting or other order lies lower.", "The magnons are from linear spin-wave theory without anisotropy. Their stiffness is the geometric mean of three principal values that run from 1200 to 2400 meV Å². The stiffness is for the crystal's own net moment, which is 0.50 times the sum of the model's spins. The higher magnons would be broadened by the electrons' spin flips.", "The response is on a k-mesh of 637 points, with a smearing of 0.1 eV.", "A metal's distant couplings converge slowly. In our test on 142 metals of up to 16 atoms, by the force theorem, a k-mesh 1.5 times as fine, with the couplings faded out by 36 Å, changed the mean-field temperature by a median 1%. It changed those stiffnesses and magnon speeds that we would give as values by a median 3%, and one in ten by over 14%, and it reversed the order's stability against small turns in 9 of the metals."]}, "run_times": {"this_property": ["r²SCAN single point (9 atoms, 112 k-points, spin-polarised, light settings): 16 s on 4 vCPUs (AMD EPYC).", "r²SCAN single point with exchange couplings (9 atoms, 637 k-points, spin-polarised): 19 min on 8 vCPUs (Intel Xeon).", "UppASD, classical Heisenberg Monte Carlo temperature scan with the model's ground state and spin waves (1 spin and 156 couplings per cell, supercells of some thousands of spins): 3.1 min on 2 vCPUs (AMD EPYC).", "Together these used 2.7 vCPU-hours."]}}